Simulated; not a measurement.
{"formula": "LiY2MnS5", "space_group": "Cmc2_1", "property": "magnetic ordering temperature, exchange couplings and magnons", "method": {"name": "r²SCAN linear response, with a classical Monte Carlo", "program": "The DFT code and UppASD 6.0.2"}, "notes": ["The spins are turned slightly, with all the electrons free to relax, and the energy is mapped on E = −Σ J e·e over pairs of unit vectors, so a positive J favours parallel spins.", "The magnons are from linear spin-wave theory without anisotropy.", "The Curie–Weiss temperature is much rougher than an ordering temperature, and can have the wrong sign where couplings compete.", "A coupling's neighbours are the number of such pairs that an atom of its first site has, on average.", "With the same couplings, quantum spins S would have mean-field and Curie–Weiss temperatures (S + 1)/S times as large as these classical ones.", "The remaining notes are on the crystal's structure and ground state.", "r²SCAN can choose the wrong magnetic order, or give one to a crystal that really has none."], "caution": "Some of these results are doubtful; see the notes after them.", "values": {"neel_temperature_K": null, "mean_field_temperature_K": 294, "curie_weiss_temperature_K": -207, "model_keeps_the_order": true, "magnon_bandwidth_meV": 44, "fastest_magnon_speed_km_per_s": 22, "slowest_magnon_speed_km_per_s": 1.1, "mean_spins_with_what_they_induce_μB": {"Mn": 3.81}, "chief_couplings": [{"pair": "Mn–Mn", "distance_Å": 3.77, "neighbours": 2, "spins": "opposed", "J_meV": -32.8}, {"pair": "Mn–Mn", "distance_Å": 6.13, "neighbours": 2, "spins": "opposed", "J_meV": -0.9}, {"pair": "Mn–Mn", "distance_Å": 7.2, "neighbours": 4, "spins": "parallel", "J_meV": 1.2}, {"pair": "Mn–Mn", "distance_Å": 7.54, "neighbours": 2, "spins": "parallel", "J_meV": 2.0}, {"pair": "Mn–Mn", "distance_Å": 7.93, "neighbours": 4, "spins": "half opposed", "J_meV": 1.3}]}, "structure": {"cell": {"a": 3.771, "b": 17.736, "c": 10.449}, "sites": [["Li", "4a", 0, 0.2249, 0], ["Y", "4a", 0, 0.1044, 0.307], ["Y", "4a", 0, 0.1154, 0.6906], ["Mn", "4a", 0, 0.4095, 0.4906], ["S", "4a", 0, 0.0285, 0.0682], ["S", "4a", 0, 0.308, 0.3411], ["S", "4a", 0, 0.3216, 0.6588], ["S", "4a", 0, 0.3579, 0.9999], ["S", "4a", 0, 0.4824, 0.3048]], "relaxed_in": "r²SCAN", "starting_structure": "a calculated one from the Alexandria database"}, "ground_state": {"method": "r²SCAN", "program": "dft", "energy_above_hull_meV_per_atom": 38, "magnetic_order": "antiferromagnetic"}, "notes_on_the_results": {"notes": ["In this calculation it is an insulator.", "All of one atom's couplings add up to: Mn +76.1 meV. In such a sum each counts as positive where it favours this order. The model fades them out between 7 and 14 Å, and each sum is of the faded ones, though the chief couplings are given whole. In the model, parallel spins lie 65 meV per spin above this order, with the structure held.", "This order isn't quite stable in the model, but cooling it in UppASD finds nothing that is lower by a thousandth of its energy.", "In a classical Monte Carlo (UppASD) it orders at 50 K, against 294 K in mean field. In one direction the order has next to no stiffness, so the Monte Carlo's figure depends much on the shape of the sample that was simulated, and isn't given as a value.", "The response is on a k-mesh of 40 points, with a smearing of 0.05 eV.", "For Cr, Mn, Fe and Ni, r²SCAN's couplings are usually too strong (judging by Alaei et al., arXiv:2504.15764). Classical spins order too low, which partly hides that in the temperature.", "The remaining notes are on the crystal's structure and ground state.", "Without a U, the gap in r²SCAN of a compound with moments on an open d shell can be several times too narrow."]}, "run_times": {"this_property": ["r²SCAN single point (36 atoms, 24 k-points, spin-polarised, light settings): 31 s on 16 vCPUs (Intel Xeon).", "r²SCAN single point with exchange couplings (36 atoms, 40 k-points, spin-polarised): 11 min on 16 vCPUs (Intel Xeon).", "UppASD, classical Heisenberg Monte Carlo temperature scan with the model's ground state and spin waves (4 spins and 132 couplings per cell, supercells of some thousands of spins): 2.2 min on 2 vCPUs (AMD EPYC).", "Together these used 3.3 vCPU-hours."]}}